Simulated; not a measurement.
{"property": "capture of carriers at a defect's level", "host": "bulk 2H-WS₂", "formula": "WS2", "space_group": "P6_3/mmc", "defect": "Cl on a site of S", "symbol": "Cl_S", "level": "(+1/0)", "series": ["Capture at the levels of Cl_S in bulk 2H-WS₂", "Capture at the (+1/0) level of Cl_S in bulk 2H-WS₂, alone and with a neighbouring defect", "Capture at the (+1/0) level of defects on a site of S in bulk 2H-WS₂", "Capture at the (+1/0) level of Cl on an anion's site, in several hosts"], "method": "Every value is calculated by DFT, and not measured, in our plane-wave PAW DFT code. Each is under its method's name: the screened hybrid HSE06; DD-r²SCAN, which is r²SCAN with a share of 1/ε∞ = 0.092 of unscreened exact exchange; the middle-range hybrid HISS; or plain r²SCAN, whose gap is too narrow. The cell has 120 sites, on the measured lattice (Schutte et al., Journal of Solid State Chemistry, 1987, doi:10.1016/0022-4596(87)90057-0), with one mean-value k-point and smooth cutoffs centred on 390 eV (HSE06 and HISS) and 360 eV (DD-r²SCAN and r²SCAN). Each charge's start came from a search of many sites, shapes and spins in r²SCAN and HSE06, on an earlier build. HSE06 relaxed those starts. To find two states that a downhill path joins, one charge's structure is then given the other charge and relaxed. Each method relaxed both states at those spins, and followed each along the line through the minima, with closed shells kept unpolarised. Lower electronic states were searched for at both minima's structures, and not at the other points. The points take a looser SCF tolerance than the default, which moved a test's energy by under 0.2 meV. Where the carrier leaves its orbital on the defect, the difference of the two curves is extended as a straight line. Levels have Kumagai and Oba's correction (Phys. Rev. B 89, 195205), and count from that method's own band edges. Cross-sections follow Alkauskas, Yan and Van de Walle (Phys. Rev. B 90, 075202), on each method's anharmonic curves. All take HSE06's electron–phonon coupling with the bands within 26 meV of the edge, uncorrected for the cell's charge, and a point charge's Sommerfeld factor at HSE06's harmonic mean mass. That analysis is by our own code. There is no spin–orbit coupling, dispersion term, vibrational entropy or narrowing of the gap by vibrations.", "lab_check": {"result": "This kind missed most of the marks that were set before it was compared with measurements. Only its levels passed. The figures are HSE06's, mostly for Si, Ge and GaN, and no gate oxide or silicon nitride was checked.", "levels": "Passed in HSE06 and DD-r²SCAN, and missed in the other two. 55 of 57 were found, and missed by 0.13 eV on average (10% of the gap), and by up to 0.67. DD-r²SCAN's missed by 0.13, HISS's by 0.18 and r²SCAN's by 0.28. Differences within a host missed by 0.14 eV, which is 90% of their mean size, though those over 0.2 eV had the right sign in 93% of pairs. The only three in oxides (Ga₂O₃ and ZnO) were all about 0.4 eV too shallow (34 to 71% of their depth). HSE06's gaps of GaN and AlN are 8% too narrow, and the other hybrids' 5 to 16% too wide. Oxides' gaps may be further off.", "relaxation_energies": "Missed. 20 were too large by 0.17 eV on average (53% of the measured mean), as an offset and not a factor, and the other hybrids' were larger still. In GaN about 0.07 eV of that comes from how the measured ones are defined. Changes within a host were good to 28%, and those over 0.1 eV had the right sign in 96% of pairs. Ten phonon energies were 37% too low, largely as they leave out the ions beyond the cell.", "light": "Missed. All 16 energies were too low, by 0.45 eV on average (17%; DD-r²SCAN's missed by 12% and HISS's by 11%) and by up to 1.3 in ZnO, though changes over 0.2 eV within a host all had the right sign. Ten widths in GaN were within 11% on average, but their order was unreliable.", "cross_sections": "Missed badly. 30 of 44 got a value. The 16 that release under three times their relaxation energy were off by a median factor of 10, and by up to 10⁵. The other 14 were off by a median factor of about 6,000, and by up to 10¹⁰ or more, nearly all too low, as were all 7 at attractive centres.", "barriers": "Missed. The cross-sections' own had a value for only 11, which missed by 0.02 eV on average, or as much as their size. Of the 16 classical barriers on the curves, 8 were under 0.1 eV, and the rest were 0.12 to 2.3 eV. So a high barrier or a small cross-section here doesn't show that the real capture is slow."}, "known_error": "A random sample, of 69 levels of 25 defects, was repeated in HSE06 in a cell about twice as large, at one k-point. In gaps over 2 eV the levels moved by 0.3% of the gap on average, the relaxation energies by 1.5% of their mean and the barriers by 5% of theirs. In narrower gaps those were 1.3%, 7% and 27%, the last mostly in a few cases. Cross-sections typically moved under twofold, but at worst by over 10⁵ (in Ge). By the later, fuller set of those repeats, about one in nine distances between the minima, and one in seven Huang–Rhys factors, moved by 10% or more. Searching 26 crossings in all coordinates changed their barriers by about 20% of their mean, and lowered 5 by over 0.1 eV. In a small cell, VASP's HSE06 repeated 172 sums of the two relaxation energies to 0.3% of their mean in the wider gaps, and to 0.5% in the narrower. In one more it ended in another electronic state, and was 55% higher. A barrier that rests on an extended curve is rough. Searching 61 defects again, with three times the random moves, found a lower state at 7 of their 183 stable charges (4%).", "definitions": "Q is the mass-weighted distance along the straight line from the higher charge's minimum (x = 0) to the lower's (x = 1). A charge's relaxation energy is its energy at the other's structure above its own minimum. Its phonon energy is from the cell's curvature along Q about that minimum, and its Huang–Rhys factor counts the phonons in its relaxation. A barrier on the curves is the least classical energy at which the two states meet, with the carrier at its band's edge. Tunnelling or a crossing off the line can make a real activation energy far lower, and a repulsive centre's field adds to it. Marcus's is (released − λ)²/4λ, for the mean relaxation energy λ, where the two are within twofold. A capture is inverted if it releases more than the final charge's relaxation energy. Light's energies are vertical ones, between the level and that band's edge. They're given where they lie in the gap and both charges keep the carrier on the defect, and don't show that it glows. A width is at half height, for a Gaussian. It takes one vibration along the line for all those in the cell, and so is narrower than they would give wherever soft and stiff ones both take part. A cross-section is for direct capture by many phonons alone, into one final structure, and is the coefficient over √(3kT/m), with the density-of-states mass. It leaves out capture through excited or hydrogen-like states, other vibrations, Auger capture and light, so a real one can be far larger. The carrier is taken to be in its band, though many oxides trap holes by themselves. A host's atom between the sites, with an empty site beside it, has sometimes just swung aside by about 1 Å, with its bonds whole. A small v is a vacancy.", "notes_with_values_in_HSE06_unless_they_name_another_method": ["Some of these results are doubtful; see the notes after them."], "band_gap_eV": {"HSE06": 1.51, "DD-r²SCAN": 1.51, "HISS": 1.65, "r²SCAN": 1.09}, "level_above_valence_band_eV": {"HSE06": 1.09, "DD-r²SCAN": 1.08, "HISS": 1.07, "r²SCAN": 0.89}, "distance_between_the_minima_u½Å": {"HSE06": 2.52, "DD-r²SCAN": 2.37, "HISS": 2.68, "r²SCAN": 1.98}, "longest_move_of_an_atom_Å": {"HSE06": 0.24, "DD-r²SCAN": 0.22, "HISS": 0.24, "r²SCAN": 0.19}, "states": [{"charge": 1, "net_spin_μB": 0, "structure_in_HSE06": "One Cl lies on a 3-fold site of S, with 3 W at 2.45 Å and 1 S at 3.13 Å.", "relaxation_energy_eV": {"HSE06": 0.42, "DD-r²SCAN": 0.36, "HISS": 0.47, "r²SCAN": 0.26}, "phonon_energy_meV": {"HSE06": 29, "DD-r²SCAN": 28, "HISS": 29, "r²SCAN": 28}, "Huang_Rhys_factor": {"HSE06": 14.0, "DD-r²SCAN": 13.0, "HISS": 16.0, "r²SCAN": 9.5}}, {"charge": 0, "net_spin_μB": 1, "structure_in_HSE06": "One Cl lies on a 3-fold site of S, with 3 W at 2.46 to 2.80 Å and 2 S at 3.03 Å.", "relaxation_is_a_rough_one_from_an_extended_curve_in": "HSE06, DD-r²SCAN and r²SCAN", "relaxation_energy_eV": {"HSE06": 0.2, "DD-r²SCAN": 0.15, "HISS": 0.23, "r²SCAN": 0.1}, "phonon_energy_meV": {"HSE06": 17, "DD-r²SCAN": 17, "HISS": 18, "r²SCAN": 14}, "Huang_Rhys_factor": {"HSE06": 12.0, "DD-r²SCAN": 9.3, "HISS": 13.0, "r²SCAN": 7.3}}], "electron_capture": {"reaction": "Cl_S(+1) + e⁻ → Cl_S(0)", "centre": "attractive", "energy_released_eV": {"HSE06": 0.42, "DD-r²SCAN": 0.43, "HISS": 0.58, "r²SCAN": 0.2}, "barrier_rests_on_an_extended_curve_in": "HSE06, DD-r²SCAN, HISS and r²SCAN", "barrier_on_the_curves_eV": {"HSE06": 0.14, "DD-r²SCAN": "0.1 to 0.3, by where the extension begins", "HISS": "0.1 to 0.2, by where the extension begins", "r²SCAN": 0.04}, "emitted_light_eV": {"HISS": 0.35}, "absorbed_light_that_frees_the_carrier_eV": {"HSE06": 0.84, "DD-r²SCAN": 0.8, "HISS": 1.05, "r²SCAN": 0.46}, "doubts_on_the_cross_section": "A value over 8.8e-14 cm² passes what s-wave scattering allows at 300 K, so it only shows that the capture is very fast.", "direct_multiphonon_cross_section_at_300_K_cm²": {"HSE06": 2.2e-14, "r²SCAN": 1.8e-13}, "in_HSE06": {"coupling_eV_per_u½Å": 0.035, "coupling_taken_at": "Cl_S(0)", "Sommerfeld_factor_at_300_K": 10.0, "coefficient_at_300_K_cm³_per_s": 3.7e-07, "cross_section_cm²": {"150 K": 1.7e-14, "450 K": 2.8e-14}, "its_activation_energy_near_300_K_eV": 0.02}}, "hole_capture": {"reaction": "Cl_S(0) + h⁺ → Cl_S(+1)", "centre": "neutral", "energy_released_eV": {"HSE06": 1.09, "DD-r²SCAN": 1.08, "HISS": 1.07, "r²SCAN": 0.89}, "barrier_on_the_curves_eV": {"HSE06": 0.37, "DD-r²SCAN": 0.44, "HISS": 0.25, "r²SCAN": 0.29}, "emitted_light_eV": {"HSE06": 0.67, "DD-r²SCAN": 0.71, "HISS": 0.6, "r²SCAN": 0.63}, "its_width_at_0_K_eV": {"HSE06": 0.22, "DD-r²SCAN": 0.21, "HISS": 0.23, "r²SCAN": 0.21}, "absorbed_light_that_frees_the_carrier_eV": {"HISS": 1.3}, "direct_multiphonon_cross_section_at_300_K_cm²": {"HSE06": 2.7e-20, "DD-r²SCAN": 4.6e-21, "HISS": 5.4e-19, "r²SCAN": 1.9e-19}, "its_range_among_the_hybrids_in_decades": 2.1, "in_HSE06": {"coupling_eV_per_u½Å": 0.01, "coupling_taken_at": "Cl_S(0)", "Sommerfeld_factor_at_300_K": 1.0, "coefficient_at_300_K_cm³_per_s": 4.1e-13, "cross_section_cm²": {"150 K": 8.3e-23, "450 K": 5.6e-19}, "its_activation_energy_near_300_K_eV": 0.21}}, "agreement_between_methods": {"the_level_lies": {"in the gap's upper half": "HSE06, DD-r²SCAN, HISS and r²SCAN"}, "the_lower_barrier_on_the_curves_is": {"the electron's": "HSE06 and r²SCAN"}, "the_electron's_capture_is": {"inverted": "HSE06, DD-r²SCAN, HISS and r²SCAN"}, "the_hole's_capture_is": {"inverted": "HSE06, DD-r²SCAN, HISS and r²SCAN"}, "range_of_λ_among_the_hybrids_as_percent_of_its_mean": 29}, "atoms_in_HSE06": {"orbital_that_takes_the_carrier": "By Löwdin's projections at x = 0.5 and one k-point, which can make like atoms differ, it has 41% on W1 (mostly d), 9% on Cl1 (mostly p), 8% on W2 (mostly d) and 8% on W3 (mostly d), and 8% on the half of the atoms that is furthest from the defect.", "bonds_and_near_distances_that_change_most_Å_from_+1_to_0": ["W1–Cl1 2.448 → 2.801", "S1–W1 2.390 → 2.360", "W1–S2 2.381 → 2.362", "W1–S4 2.381 → 2.362", "W2–S3 2.381 → 2.393", "W3–S5 2.382 → 2.392"], "columns": "atom | place at x = 0, in Å from the defect's middle | move to x = 1, in Å | moments at x = 0 and 1, in μB | Bader charges likewise", "nearest_atoms": ["Cl1 | 0.00 0.00 0.00 | 0.00 -0.19 0.15 | 0.00 0.11 | -0.53 -0.56", "W1 | 0.00 1.84 -1.61 | 0.00 0.05 -0.11 | 0.00 0.58 | 1.46 1.39", "W2 | 1.60 -0.92 -1.61 | -0.01 0.00 0.03 | 0.00 0.07 | 1.46 1.44", "W3 | -1.60 -0.92 -1.61 | 0.01 0.00 0.03 | 0.00 0.07 | 1.45 1.44", "S1 | 0.00 0.00 -3.13 | 0.00 0.00 0.01 | 0.00 0.01 | -0.72 -0.77", "S2 | 1.56 2.73 -3.17 | 0.05 0.03 -0.05 | 0.00 0.02 | -0.71 -0.73", "S3 | 3.15 -0.01 -3.17 | -0.01 0.00 0.01 | 0.00 0.00 | -0.70 -0.73", "S4 | -1.56 2.73 -3.17 | -0.04 0.03 -0.05 | 0.00 0.02 | -0.70 -0.73", "S5 | -3.15 -0.01 -3.17 | 0.01 -0.01 0.01 | 0.00 0.00 | -0.71 -0.73"]}, "curves_in_HSE06": {"columns": "x | Q in u½Å | the cell's energy in eV above its own minimum, of Cl_S(+1) | of Cl_S(0). Brackets mark a point that the curve leaves out, as one charge's electrons are changing their state there or before it, and a dash one that wasn't obtained.", "points": ["-1.43 | -3.59 | 2.667 | –", "-1.14 | -2.87 | 1.458 | –", "-0.83 | -2.09 | 0.654 | –", "-0.51 | -1.29 | 0.211 | (0.407)", "0.00 | 0.00 | 0.000 | (0.171)", "0.25 | 0.63 | 0.035 | 0.110", "0.50 | 1.26 | 0.127 | 0.053", "0.75 | 1.89 | 0.259 | 0.014", "1.00 | 2.52 | 0.419 | 0.000", "1.80 | 4.53 | 1.044 | 0.149", "2.61 | 6.57 | 1.796 | 0.593", "3.48 | 8.78 | 2.764 | 1.387", "4.44 | 11.20 | (4.031) | 2.578"]}, "host_crystal": {"primitive_cell_Å": ["3.1530 0.0000 0.0000", "-1.5765 2.7306 0.0000", "0.0000 0.0000 12.3230"], "supercell_matrix": [[0, -4, 0], [1, 0, 1], [-5, -3, 0]], "nearest_image_Å": 12.6, "means_over_directions_in_r²SCAN": {"optical_permittivity": 10.84, "static_permittivity": 10.9}, "masses_of_one_band_and_valley_in_HSE06": {"electron": {"density_of_states": 0.49, "harmonic_mean": 0.48}, "hole": {"density_of_states": 0.6, "harmonic_mean": 0.59}}}, "notes_on_the_results": {"notes_with_values_in_HSE06_unless_they_name_another_method": ["In HISS the carrier changes its orbital on the defect between the minima. The curves keep to one orbital, so barriers beyond that change are less sure."]}, "run_times": ["HSE06 relaxation and search for lower electronic states in our DFT code, 3 runs (120 atoms): 24 to 30 s each on one H100.", "HSE06 in our DFT code: both charges' relaxations, the points of both curves, and the searches for lower electronic states (120 atoms): 163 s on one H100.", "HSE06 relaxation of the perfect supercell, and band edges in the primitive cell, in our DFT code (120 atoms): 14 s on one H100.", "HSE06 electron–phonon couplings with the band edges in our DFT code (120 atoms): 135 s on one H100.", "DD-r²SCAN in our DFT code: both charges' relaxations, the points of both curves, and the searches for lower electronic states (120 atoms): 144 s on one H100.", "DD-r²SCAN relaxation of the perfect supercell, and band edges in the primitive cell, in our DFT code (120 atoms): 14 s on one H100.", "HISS in our DFT code: both charges' relaxations, the points of both curves, and the searches for lower electronic states (120 atoms): 247 s on one H100.", "HISS relaxation of the perfect supercell, and band edges in the primitive cell, in our DFT code (120 atoms): 60 s on one H100.", "r²SCAN in our DFT code: both charges' relaxations, the points of both curves, and the searches for lower electronic states (120 atoms): 716 s on 32 vCPUs (AMD EPYC 9755).", "r²SCAN relaxation of the perfect supercell, and band edges in the primitive cell, in our DFT code (120 atoms): 18 s on 32 vCPUs (Intel Xeon 6975P-C)."]}